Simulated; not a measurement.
{"formula": "Rh5Pt", "space_group": "Amm2", "property": "magnetic ground state among collinear orders", "method": {"name": "r²SCAN", "program": "dft", "known_error": "On metals with no moment on V to Ni or in an f shell in our tests, it told rightly whether a magnet has a net moment or is an antiferromagnet in 4 of 7, gave moments to 7 of 18 that have no magnetic order, and made weak magnets' moments several times too large. Its competing phases and elements may have used any of our builds. Put on one zero, their energies agreed within 0.13 meV per atom in nine of ten, but about one magnetic run in fifty ended in another state."}, "notes": ["The moments are spins alone, and a site's is that within a sphere whose radius is about 0.4 of its atom's shortest bond.", "A label such as Rh1 counts that element's sites, in the structure's order.", "The values with spin–orbit coupling rest on a further run, with no atom moved and the spins started along c. All the others leave it out.", "The polarisation is averaged over about 0.1 eV.", "The magnetic orders were compared without spin–orbit coupling, which is strong on Rh, and can change which is lowest."], "caution": "Some of these results are doubtful; see the notes after them.", "structure": {"cell": {"a": 4.418, "b": 2.706, "c": 14.094}, "sites": [["Rh", "2a", 0, 0, 0], ["Rh", "2a", 0, 0, 0.3304], ["Rh", "2a", 0, 0, 0.665], ["Rh", "2b", 0.5, 0, 0.1113], ["Rh", "2b", 0.5, 0, 0.7734], ["Pt", "2b", 0.5, 0, 0.4419]], "relaxed_in": "r²SCAN", "starting_structure": "a calculated one from the Alexandria database"}, "values": {"magnetic_order": "ferromagnetic", "kind_of_order_is_decided_in_this_method": false, "net_moment_μB_per_formula_unit": 1.81, "magnetisation_T": 0.25, "site_moments_μB": {"Rh1": 0.42, "Rh2": 0.34, "Rh3": 0.25, "Rh4": 0.3, "Rh5": 0.34, "Pt": 0.22}, "spin_polarisation_at_fermi_level_percent": 18, "with_spin_orbit": {"sizes_of_spin_moments_μB": {"Rh": {"from": 0.2, "to": 0.3}, "Pt": 0.16}, "net_spin_moment_μB_per_formula_unit": 1.37}, "without_it_on_the_same_k_points": {"sizes_of_spin_moments_μB": {"Rh": {"from": 0.22, "to": 0.36}, "Pt": 0.2}, "net_spin_moment_μB_per_formula_unit": 1.58}, "list_of_orders": [{"order": "parallel spins", "energy_meV_per_magnetic_atom": 0}, {"order": "no moments", "energy_meV_per_magnetic_atom": 2.1}]}, "ground_state": {"method": "r²SCAN", "program": "dft", "energy_above_hull_meV_per_atom": 67}, "notes_on_the_results": {"notes": ["By their coarse meshes of k-points, the list's energies can be several meV off.", "The crystal lies 67 meV per atom above another structure of this formula, one from Alexandria in space group Cmmm.", "The magnetic order is undecided, since the lowest states are too close to rank with confidence. One of them has no moments, and the values are for another. DFT often gives a metal weak moments that the real one lacks, so this one's may not be real.", "This is the lowest state found from 13 collinear starts. The list's distances and energies, per Rh or Pt atom, are from rougher runs with fewer k-points, on the structure relaxed from parallel spins. With the two compared states relaxed and with the full k-points, the best other state lies 1.5 meV per Rh or Pt atom higher."]}}